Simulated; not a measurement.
{"material": "amorphous SiO₂/largely crystalline HfO₂ with an oxide layer of 75% Li and 25% Mo", "family": "dipole layers between amorphous silica and largely crystalline hafnia", "design": {"dopant": "Mo", "codopant": "Li", "share": 75}, "added_cations_1e14_per_cm2": {"Li": 5.44, "Mo": 1.81}, "method": "Learned potentials made this structure. NEP89 quenched the two films, and PET-MAD relaxed them, and then, with every mass set to 25 u, melted the middle of the stack at 5000 K, held it at 3200 K for 4.5 ps, cooled it to 1400 K in 9 ps and then to 100 K, and relaxed it. r²SCAN at 500 eV (PAW, Γ point, dipole correction) then relaxed it for up to 12 steps, towards 0.12 eV/Å. Atoms tagged 0 stayed where the potentials put them, and those tagged 2 moved as one body. The undoped stacks' and crystalline oxides' values were calculated beforehand in the DFT code, with the same PAW files. A threshold shift is the vacuum step of a blank, which is the same stack with a layer of HfO₂, less this stack's.", "check_against_measurements": "This method missed its check: for six elements, differences between mean shifts were 0.32 V off, where 0.25 was allowed and predicting no change gives 0.44. That supports a large change's direction, and not its size. The other quantities are unchecked. No measured shift was compared for Li. No measured shift was compared for Mo.", "limits": "There is no silicon channel, gate metal or fixed charge, and the layer was put at the interface by hand. The potentials have no explicit long-range electrostatics. PET-MAD's energies favour large dipoles more than r²SCAN's do, so it probably exaggerates differences between layers. The slab's free faces can set its gap. The melt's height is fixed by an assumed volume for each oxide, which the added thickness mostly repeats.", "note": "This is one small glass. Its step scatters from glass to glass by 0.6 to 1.2 V, depending on the layer, so only the mean of many is a prediction. A state's shares are as the DFT code divides it among the atoms, and another division would give other shares.", "zero_of_the_shifts": "The blank only adds HfO₂ to HfO₂, which should shift nothing, yet its vacuum step lies 0.26 ± 0.05 V from that of the stack with no layer, for an unknown cause. So the zero of these shifts is unsure by about that much, and those from the blank were mostly more negative than the measured ones.", "threshold_shift_of_all_cells_V": {"mean": -0.818, "standard_error": 0.082, "cells": 128, "mean_from_the_stack_with_no_layer": -0.553}, "r2SCAN": {"vacuum_step_hafnia_less_silica_eV": 0.266, "slab_gap_eV": 3.522, "highest_filled_state_shares": {"O": 0.95, "Si": 0.0, "Hf": 0.05, "Li": 0.0, "Mo": 0.0}, "lowest_empty_state_shares": {"O": 0.41, "Si": 0.01, "Hf": 0.03, "Li": 0.01, "Mo": 0.53}, "threshold_shift_V": -1.605, "largest_force_left_eV_per_angstrom": 0.054, "dopants": {"Li": {"effective_coordination_number": 3.56, "oxygen_bond_angstrom": 1.978, "share_of_its_oxygens_on_Si": 0.42, "share_of_its_oxygens_on_Hf": 0.53}, "Mo": {"effective_coordination_number": 3.9, "oxygen_bond_angstrom": 1.765, "share_of_its_oxygens_on_Si": 0.12, "share_of_its_oxygens_on_Hf": 0.38}}, "Si_O_Si_bridges": 42, "oxygens_on_one_Si": 12, "O_O_bonds": 0}, "structure_from_the_learned_potentials": {"cell_angstrom": [10.5, 10.5, 29.0], "elements": "O Si O O O O Si O O O Si O O O Si O O Si O Si O Si O O O Si O Si Si O Si Si O O O O Si O O O O O Si O O O O O Si Si Si Si O O O O O O O O Si O O Si Si Si O O Si O Si O Hf O O O Hf Hf Hf O O O Hf Hf O O O Hf Hf O O Hf O O O O Hf O O Hf Hf Hf O O O O O O Hf O Hf O O O O O Hf O Hf Hf O Hf O Hf O O O O O O Hf O Hf O O O O O Hf Hf O O O O Li Li Li O O O O Mo O Mo O O Li Li O O Li", "tags": "10101111011001011011101010001011110111000010000100101010010000010110110022222221112212211212111112211222112221112121212121212121221122121211121111111111111111111", "positions_angstrom": [[3.244, 3.847, 11.699], [9.276, 6.598, 9.107], [3.532, 9.65, 11.932], [2.996, 5.014, 5.39], [8.028, 1.621, 11.618], [4.678, 2.929, 13.624], [7.503, 3.09, 12.133], [9.355, 5.739, 13.341], [1.563, 6.036, 7.121], [9.12, 6.309, 10.68], [0.727, 2.307, 14.702], [9.256, 2.443, 7.675], [2.486, 1.594, 9.114], [6.004, 9.126, 12.78], [8.118, 1.306, 7.564], [8.196, 9.782, 10.81], [4.348, 7.215, 11.937], [5.619, 5.34, 8.661], [1.554, 3.311, 13.719], [4.156, 10.386, 10.649], [4.66, 9.101, 16.674], [3.418, 9.474, 7.644], [0.699, 4.855, 11.704], [8.483, 7.932, 8.589], [7.382, 8.703, 16.402], [4.455, 5.193, 6.093], [5.246, 6.572, 5.731], [1.819, 4.564, 6.458], [6.75, 9.135, 11.283], [4.248, 5.209, 7.751], [1.679, 3.639, 12.134], [0.951, 2.114, 9.728], [3.766, 8.4, 14.262], [8.618, 4.019, 11.449], [0.328, 7.123, 9.054], [6.74, 7.546, 10.956], [5.126, 5.594, 18.578], [1.196, 2.323, 11.294], [0.644, 3.569, 8.962], [4.739, 2.2, 7.807], [10.146, 8.079, 6.679], [4.772, 8.794, 7.068], [9.605, 5.267, 11.851], [6.522, 4.073, 8.142], [7.016, 1.912, 6.53], [3.622, 9.763, 9.247], [6.17, 6.789, 8.189], [5.747, 10.088, 10.432], [5.922, 2.996, 7.051], [5.887, 7.631, 6.816], [8.487, 0.823, 10.307], [8.675, 8.676, 7.163], [9.705, 2.806, 14.876], [8.685, 10.321, 7.212], [10.043, 1.12, 9.781], [0.257, 4.085, 6.354], [2.465, 3.141, 6.979], [7.388, 3.22, 13.729], [2.119, 8.528, 7.497], [7.323, 1.287, 8.978], [10.026, 3.853, 7.808], [3.101, 0.407, 6.911], [5.366, 3.873, 5.791], [5.674, 6.402, 11.489], [0.922, 7.451, 7.56], [4.489, 2.824, 12.047], [6.208, 5.578, 12.75], [9.201, 5.213, 8.208], [4.394, 8.588, 12.826], [5.378, 5.413, 10.228], [3.167, 1.871, 7.659], [7.318, 8.254, 6.325], [9.725, 2.4, 22.08], [8.37, 9.404, 23.541], [3.119, 5.9, 23.551], [8.37, 5.899, 23.542], [9.738, 5.899, 22.074], [7.068, 4.147, 23.18], [9.737, 9.401, 22.072], [9.43, 5.682, 19.918], [4.212, 2.486, 19.983], [6.84, 10.004, 18.778], [1.823, 7.649, 23.181], [7.075, 7.65, 23.172], [1.74, 6.435, 15.737], [8.311, 0.664, 21.59], [5.92, 2.402, 23.609], [0.264, 2.481, 17.898], [0.256, 9.345, 18.226], [3.061, 4.142, 21.6], [9.872, 7.605, 18.025], [1.815, 0.652, 23.188], [9.768, 5.708, 16.182], [1.961, 6.054, 19.408], [6.426, 3.497, 16.201], [6.556, 0.922, 16.36], [3.282, 0.658, 19.493], [0.667, 2.4, 23.61], [5.59, 4.148, 21.796], [2.715, 4.061, 19.472], [0.785, 6.208, 17.492], [4.485, 5.9, 22.078], [0.342, 4.147, 21.797], [5.93, 5.905, 23.6], [0.774, 0.84, 13.912], [9.518, 2.467, 19.91], [3.074, 7.652, 21.596], [5.589, 0.654, 21.796], [4.473, 2.401, 22.087], [4.294, 9.383, 19.964], [3.492, 7.347, 15.946], [4.394, 5.852, 20.013], [5.931, 9.398, 23.602], [9.016, 3.603, 17.588], [5.6, 7.652, 21.784], [6.688, 5.268, 18.681], [7.068, 0.653, 23.179], [1.79, 2.145, 19.222], [4.485, 9.402, 22.08], [5.596, 2.508, 17.769], [3.111, 2.403, 23.569], [3.106, 7.764, 19.394], [8.312, 4.141, 21.592], [8.287, 4.19, 19.448], [0.678, 5.904, 23.604], [2.052, 7.97, 17.648], [3.119, 9.403, 23.552], [4.384, 0.963, 17.848], [0.341, 0.654, 21.797], [3.06, 0.664, 21.601], [5.688, 4.542, 14.548], [4.184, 1.476, 11.089], [1.817, 4.147, 23.187], [8.362, 2.402, 23.56], [7.255, 5.726, 15.217], [0.352, 7.651, 21.787], [9.729, 0.658, 17.971], [8.325, 7.652, 21.587], [8.353, 0.706, 19.5], [8.538, 4.261, 15.65], [9.495, 9.513, 19.916], [0.677, 9.397, 23.603], [7.018, 2.327, 19.113], [0.034, 8.413, 13.598], [0.224, 6.409, 14.491], [7.549, 1.44, 14.72], [8.865, 7.527, 19.715], [1.83, 9.655, 19.417], [4.318, 4.224, 18.068], [0.296, 9.531, 16.145], [1.231, 4.253, 17.986], [10.292, 9.869, 14.473], [6.002, 3.116, 11.394], [6.228, 9.801, 17.067], [4.49, 6.908, 17.863], [4.38, 5.735, 15.313], [5.769, 1.946, 9.829], [7.707, 6.502, 13.619], [1.256, 2.072, 16.209], [8.633, 10.34, 14.364], [8.391, 7.057, 16.528]]}, "structure_after_r2SCAN": {"cell_angstrom": [10.5, 10.5, 29.0], "elements": "O Si O O O O Si O O O Si O O O Si O O Si O Si O Si O O O Si O Si Si O Si Si O O O O Si O O O O O Si O O O O O Si Si Si Si O O O O O O O O Si O O Si Si Si O O Si O Si O Hf O O O Hf Hf Hf O O O Hf Hf O O O Hf Hf O O Hf O O O O Hf O O Hf Hf Hf O O O O O O Hf O Hf O O O O O Hf O Hf Hf O Hf O Hf O O O O O O Hf O Hf O O O O O Hf Hf O O O O Li Li Li O O O O Mo O Mo O O Li Li O O Li", "tags": "10101111011001011011101010001011110111000010000100101010010000010110110022222221112212211212111112211222112221112121212121212121221122121211121111111111111111111", "positions_angstrom": [[3.368, 3.786, 11.576], [9.276, 6.598, 9.107], [3.635, 9.664, 11.884], [2.996, 5.014, 5.39], [8.081, 1.551, 11.604], [4.837, 2.871, 13.524], [7.638, 3.072, 12.024], [9.489, 5.539, 13.291], [1.563, 6.036, 7.121], [9.175, 6.276, 10.679], [0.936, 2.15, 14.512], [9.256, 2.443, 7.675], [2.486, 1.594, 9.114], [6.097, 9.119, 12.71], [8.118, 1.306, 7.564], [8.269, 9.735, 10.742], [4.461, 7.196, 11.926], [5.619, 5.34, 8.661], [1.694, 3.3, 13.622], [4.273, 10.362, 10.598], [5.052, 8.989, 16.41], [3.418, 9.474, 7.644], [0.848, 4.859, 11.595], [8.483, 7.932, 8.589], [7.767, 8.536, 16.091], [4.455, 5.193, 6.093], [5.246, 6.572, 5.731], [1.819, 4.564, 6.458], [6.834, 9.072, 11.222], [4.248, 5.209, 7.751], [1.808, 3.63, 12.048], [0.958, 2.104, 9.712], [3.81, 8.437, 14.178], [8.803, 3.91, 11.286], [0.328, 7.123, 9.054], [6.852, 7.484, 10.922], [5.462, 5.491, 18.332], [1.232, 2.32, 11.262], [0.644, 3.569, 8.962], [4.739, 2.2, 7.807], [10.146, 8.079, 6.679], [4.772, 8.794, 7.068], [9.735, 5.179, 11.766], [6.522, 4.073, 8.142], [7.016, 1.912, 6.53], [3.622, 9.763, 9.247], [6.17, 6.789, 8.189], [5.817, 9.94, 10.311], [5.922, 2.996, 7.051], [5.887, 7.631, 6.816], [8.524, 0.782, 10.282], [8.675, 8.676, 7.163], [9.866, 2.529, 14.633], [8.685, 10.321, 7.212], [10.071, 1.101, 9.744], [0.257, 4.085, 6.354], [2.465, 3.141, 6.979], [7.59, 3.223, 13.608], [2.119, 8.528, 7.497], [7.323, 1.287, 8.978], [10.026, 3.853, 7.808], [3.101, 0.407, 6.911], [5.366, 3.873, 5.791], [5.776, 6.369, 11.487], [0.922, 7.451, 7.56], [4.635, 2.802, 11.961], [6.382, 5.528, 12.691], [9.201, 5.213, 8.208], [4.486, 8.596, 12.773], [5.393, 5.407, 10.219], [3.167, 1.871, 7.659], [7.318, 8.254, 6.325], [10.11, 2.274, 21.825], [8.755, 9.278, 23.286], [3.504, 5.774, 23.295], [8.754, 5.773, 23.287], [10.122, 5.773, 21.818], [7.453, 4.021, 22.924], [10.122, 9.275, 21.817], [9.81, 5.546, 19.622], [4.641, 2.376, 19.685], [7.239, 9.863, 18.493], [2.208, 7.524, 22.925], [7.46, 7.524, 22.917], [2.027, 6.293, 15.554], [8.696, 0.538, 21.335], [6.305, 2.276, 23.353], [0.59, 2.366, 17.733], [0.599, 9.221, 17.966], [3.446, 4.016, 21.344], [10.189, 7.501, 17.774], [2.2, 0.526, 22.932], [10.08, 5.557, 15.967], [2.306, 5.945, 19.183], [6.666, 3.364, 16.083], [6.966, 0.755, 16.057], [3.634, 0.534, 19.241], [1.052, 2.274, 23.355], [5.975, 4.022, 21.54], [3.054, 3.975, 19.236], [1.081, 6.069, 17.296], [4.87, 5.774, 21.823], [0.726, 4.021, 21.542], [6.314, 5.779, 23.345], [1.127, 0.719, 13.686], [9.893, 2.342, 19.658], [3.459, 7.526, 21.341], [5.974, 0.528, 21.541], [4.858, 2.275, 21.832], [4.657, 9.262, 19.711], [3.738, 7.29, 15.801], [4.743, 5.726, 19.772], [6.316, 9.273, 23.347], [9.353, 3.471, 17.35], [5.985, 7.526, 21.529], [7.018, 5.133, 18.458], [7.453, 0.527, 22.924], [2.168, 2.042, 19.011], [4.87, 9.276, 21.825], [5.872, 2.396, 17.673], [3.496, 2.277, 23.313], [3.465, 7.658, 19.174], [8.697, 4.015, 21.336], [8.634, 4.062, 19.204], [1.063, 5.778, 23.349], [2.37, 7.847, 17.438], [3.504, 9.277, 23.297], [4.719, 0.83, 17.587], [0.726, 0.528, 21.542], [3.445, 0.538, 21.346], [5.91, 4.427, 14.504], [4.371, 1.461, 10.971], [2.202, 4.021, 22.931], [8.747, 2.276, 23.304], [7.491, 5.601, 15.158], [0.737, 7.525, 21.532], [10.084, 0.526, 17.731], [8.71, 7.526, 21.331], [8.71, 0.56, 19.25], [8.827, 4.151, 15.424], [9.876, 9.378, 19.669], [1.062, 9.271, 23.348], [7.397, 2.181, 18.898], [0.517, 8.232, 13.283], [0.543, 6.233, 14.319], [8.152, 1.285, 14.519], [9.224, 7.414, 19.464], [2.193, 9.563, 19.143], [4.616, 4.151, 17.814], [0.618, 9.367, 15.867], [1.565, 4.13, 17.776], [10.702, 9.67, 14.168], [6.138, 3.143, 11.293], [6.641, 9.66, 16.766], [4.835, 6.828, 17.653], [4.634, 5.711, 15.128], [5.803, 2.088, 9.724], [7.876, 6.441, 13.581], [1.499, 1.961, 16.0], [9.032, 10.082, 14.006], [8.702, 6.898, 16.365]]}, "run_times": ["melt and quench of 2 cells with the learned potential PET-MAD, 64 runs (161 atoms): 2,026 to 5,312 s each on 4 vCPUs (AMD EPYC, Intel Xeon).", "r²SCAN relaxation, 128 runs (161 atoms): 101 to 1,311 s each on 16 vCPUs (AMD EPYC, Intel Xeon).", "HSE06 single point, 4 runs (161 atoms): 416 to 1,036 s each on 16 vCPUs (AMD EPYC, Intel Xeon)."]}